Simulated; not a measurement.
{"defect": "a regular O atom, as a place where a carrier may trap itself", "place": "5.6 Å into the amorphous In₃GaZn₂O₈ from interface 2, amorphous In₃GaZn₂O₈ over amorphous Al₂O₃", "stack": "amorphous Al₂O₃ on amorphous In₃GaZn₂O₈", "series": ["regular sites of one stack as traps, in a stack of amorphous Al₂O₃ on amorphous In₃GaZn₂O₈"], "model": "The clean cell has 270 atoms and is 11.0 × 11.0 Å in the plane. It repeats 15 Å of amorphous In₃GaZn₂O₈ and 12 Å of amorphous Al₂O₃, with no vacuum. The periodic stack has 15 Å of amorphous In₃GaZn₂O₈ and 12 Å of amorphous Al₂O₃, with two abrupt interfaces and no hydrogen. Both glasses were melted and quenched together, with walls to keep their cations from mixing, on the learned potential NEP89, and then annealed on the learned potential PET-MAD, while a restraint kept the layers from polarising along the normal. This one was chosen from 8 that r²SCAN relaxed, by their energies, gaps, built-in fields and odd coordinations. It was quenched as InGaZnO₄, and In then replaced half of the Ga, evenly in depth and on the sites with more neighbours. r²SCAN aged it by keeping whichever of 882 local disturbances lowered it, and relaxed its atoms and its period at a fixed area. The glass rearranged on that replacement, with atoms moving by up to 2.1 Å, so a site may have other neighbours than in the InGaZnO₄ stack. It is one model of many possible local structures.", "method": "Plane-wave PAW DFT in our DFT code, with waves that fade out about a cutoff of 510 eV and end at 561, the one k-point (¼, ¼, ¼) and 0.01 eV of Gaussian smearing. The meta-GGA r²SCAN and the screened hybrid HSE06 each relaxed all the atoms, at a fixed lattice. The learned potential PET-MAD, which knows no charge, relaxed 42 starts near this site and proposed 8 forms. Rough neutral single points, and then the relaxed states' orbitals, suggested which charges could be stable with the Fermi level between about -0.2 and 2.5 eV on HSE06's scale below. No charge past ±4 was tried, nor past ±2 in a cell that differs from the clean one only by an O atom or an added H. r²SCAN relaxed the likeliest forms, and some that were built by rule, with the charge +2, +1 or 0. In each charge that it held, it also relaxed any new form among the lowest two that another learned potential found from those forms and 32 or more distortions. That search had two rounds, whose starts and forms are counted together, repeats included. The second had more and other distortions, and handed up to twice as many forms to r²SCAN. HSE06 relaxed the lowest of them and further starts, with the charge +2, +1 or 0. Each charge's lowest state was then solved again, in every functional, with a free spin and a search for lower electronic states. A charge counts only if it stays at the defect. Its periodic images are removed by this study's own solution of Komsa and Pasquarello's model, with a Gaussian charge and a fitted dipole between layers of calculated permittivity, lined up at the far atoms. As a check, HSE06 relaxed each state again in a cell of twice the area, without that search. A layer's band edges are calculated apart, in the same functional on a k-mesh, and lined up by the potential at its inner atoms. They are the bulk material's, and lack a thin layer's confinement, though a monolayer's are those of the lone sheet. A crystal's have r²SCAN's shift from spin–orbit coupling, which nothing else has, and a glass's lie in the tails of its bands. No energy has vibrations or temperature.", "known_errors": "Against 10 measured levels of dangling bonds at Si and SiC under SiO₂, HSE06 was 0.58 eV off on average (28% of the gap). That failed our check, as it did no better between like cases than predicting no change. On Si its +1/0 levels were on average 0.31 eV too low (28%), and its 0/−1 levels 0.13 eV too high (12%). On SiC those of a C adatom over a second-layer C, which may not be the measured centre, were 2.01 eV too high (62%). Against 46 measured levels of main-group defects in bulk crystals, placed in the middle of such stacks' channels, HSE06 gave a value for 43, and was 0.13 eV off on average (7% of the gap). That missed our marks, but beat predicting no change between like cases. Against 24 measured levels of transition metals placed likewise, HSE06 was 0.18 eV off on average (13% of the gap). That passed our check. Against 9 measured levels in insulators, which are less surely assigned, HSE06 gave a value for 7, and was 0.54 eV off on average (8% of the insulator's calculated gap), mostly too low. That missed our marks, but beat predicting no change between like cases. Against 36 measured valence offsets at insulators, HSE06 was 0.73 eV off on average (36% of their size), mostly too low. That missed our marks, but beat predicting no change between like cases. HSE06's isotropic hyperfine couplings were a median of 22% from 9 measured ones. That missed our marks, but beat predicting no change between like cases. A 4×4 k-mesh moved r²SCAN's formation energies of seven defects by up to 0.03 eV (about 1%) in a stack on Si that is 12 Å wide, and a Si vacancy's by 0.18 eV (about 5%) in one of 11 Å. The search for forms had one round unless the method says two, and it can miss a lower one, above all in a glass. After one round, a harder search put some charge over 0.1 eV lower in r²SCAN in 18 of 70 random defects, by 0.55 eV on average (19% of those formation energies) and up to 1.3. After two, a third round did so in 8 of 50 others, by 0.47 eV on average (23% of those formation energies) and up to 1.0. A state with fewer than two unpaired electrons had our DFT code's light search for lower electronic states, and its standard one lowered none of 180 such states. In 139 defects, VASP's r²SCAN levels on the same structures differed by 0.02 eV on average (0.8% of the first layer's HSE06 gap).", "notes": ["In HSE06's charge +2 every held start rebonded, so that the defect left the site at which it was made, or spread into the glass. A level to a charge that stayed includes that rearrangement, which needn't be undone when the carrier returns.", "The clean stack has this site as it stands, so the formation energies are only those of charging or reshaping it.", "A level within about 1 eV of an edge of amorphous In₃GaZn₂O₈ may be that of a carrier which the glass traps by itself, beside the defect."], "conventions": "Edges, levels and orbitals count from each functional's own valence edge of amorphous In₃GaZn₂O₈, where that layer comes nearest to the defect. A formation energy has the Fermi level there. Atoms keep their numbers in the clean stack. The near atoms' places count from the defect's centre, with z across the layers. Each is at its periodic image nearest that, so a bond may cross the cell's edge. An IAO charge is an atom's charge in our DFT code's intrinsic atomic orbitals. A distortion includes any shift of whole layers against each other, which so small a cell can exaggerate.", "the_site_in_the_clean_stack_in_HSE06": {"atoms": [{"atom": "O203", "bonds_angstrom": ["In 2.102", "In 2.157", "In 2.188"], "bond_angles_degrees": [100.2, 118.9, 126.6], "iao_charge": -0.83}]}, "band_edges_eV": {"HSE06": {"amorphous In₃GaZn₂O₈": {"valence": 0.0, "conduction": 2.26}, "amorphous Al₂O₃": {"valence": -0.47, "conduction": 4.97}}, "HISS": {"amorphous In₃GaZn₂O₈": {"valence": 0.0, "conduction": 3.19}, "amorphous Al₂O₃": {"valence": -0.57, "conduction": 5.94}}, "TASK": {"amorphous In₃GaZn₂O₈": {"valence": 0.0, "conduction": 2.07}, "amorphous Al₂O₃": {"valence": -0.6, "conduction": 5.52}}, "r²SCAN": {"amorphous In₃GaZn₂O₈": {"valence": 0.0, "conduction": 1.18}, "amorphous Al₂O₃": {"valence": -0.49, "conduction": 3.88}}}, "lowest held charges as the Fermi level rises through the gap of amorphous In₃GaZn₂O₈": {"HSE06": ["+2", "0"], "HISS": ["+2", "0"], "TASK": ["0"], "r²SCAN": ["0"]}, "charge_transition_levels": [{"charges": "+2/+1", "eV": {"HSE06": 1.13, "HISS": 1.74, "TASK": -0.29}, "against amorphous In₃GaZn₂O₈": {"in the gap": ["HSE06", "HISS"], "under the valence edge": ["TASK"]}, "in_HSE06": {"both_charges_can_be_the_lowest": false, "mass_weighted_distortion_angstrom_root_u": 7.2, "note": "The two charges differ in their bonds, so the distortion and any relaxation energy include that rebonding, which may have a barrier.", "from the edges of amorphous In₃GaZn₂O₈, eV": {"over_valence": 1.13, "under_conduction": 1.14}, "from the edges of amorphous Al₂O₃, eV": {"over_valence": 1.6, "under_conduction": 3.84}, "eV in a cell of twice the area": 1.21}}, {"charges": "+2/0", "eV": {"HSE06": 0.81, "HISS": 1.32, "TASK": -0.37}, "against amorphous In₃GaZn₂O₈": {"in the gap": ["HSE06", "HISS"], "under the valence edge": ["TASK"]}, "in_HSE06": {"both_charges_can_be_the_lowest": true, "mass_weighted_distortion_angstrom_root_u": 10.8, "note": "The two charges differ in their bonds, so the distortion and any relaxation energy include that rebonding, which may have a barrier.", "from the edges of amorphous In₃GaZn₂O₈, eV": {"over_valence": 0.81, "under_conduction": 1.46}, "from the edges of amorphous Al₂O₃, eV": {"over_valence": 1.28, "under_conduction": 4.16}, "eV in a cell of twice the area": 0.86}}, {"charges": "+1/0", "eV": {"HSE06": 0.48, "HISS": 0.89, "TASK": -0.46}, "against amorphous In₃GaZn₂O₈": {"in the gap": ["HSE06", "HISS"], "under the valence edge": ["TASK"]}, "in_HSE06": {"both_charges_can_be_the_lowest": false, "mass_weighted_distortion_angstrom_root_u": 5.1, "from the edges of amorphous In₃GaZn₂O₈, eV": {"over_valence": 0.48, "under_conduction": 1.78}, "from the edges of amorphous Al₂O₃, eV": {"over_valence": 0.96, "under_conduction": 4.48}, "at the fixed atoms of charge +1": {"vertical_level_eV": 2.1, "relaxation_energy_eV": 1.62}, "eV in a cell of twice the area": 0.5}}], "charge_states": [{"charge": "+2", "formation_energy_eV": {"HSE06": -1.61, "HISS": -2.63}, "in_HSE06": {"net_spin_moment_mu_B": 0, "atoms": [{"atom": "O203", "bonds_angstrom": {"O64": 1.487, "In21": 2.19, "In37": 2.196}, "bond_angles_degrees": [77.1, 118.8, 126.6], "iao_charge": -0.45, "iao_charge_in_the_clean_stack": -0.83}, {"atom": "In17", "bonds_angstrom": {"O131": 2.082, "O243": 2.086, "O95": 2.099, "O75": 2.122, "O238": 2.155}, "iao_charge": 1.15, "iao_charge_in_the_clean_stack": 1.14}, {"atom": "O64", "bonds_angstrom": {"O203": 1.487, "In22": 2.217, "In29": 2.292, "In37": 2.361}, "bond_angles_degrees": [65.0, 88.9, 93.9, 108.5, 109.3, 155.6], "iao_charge": -0.45, "iao_charge_in_the_clean_stack": -0.96}, {"atom": "In22", "bonds_angstrom": {"O231": 2.063, "O77": 2.086, "O65": 2.114, "O131": 2.197, "O64": 2.217}, "iao_charge": 1.25, "iao_charge_in_the_clean_stack": 1.2}, {"atom": "Zn60", "bonds_angstrom": {"O263": 1.883, "O126": 1.895, "O95": 1.937}, "bond_angles_degrees": [108.0, 110.8, 137.4], "iao_charge": 1.49, "iao_charge_in_the_clean_stack": 1.51}], "new_bonds_angstrom": {"In37–O64": 2.36, "O64–O203": 1.49}, "broken_bonds_angstrom": {"In17–O64": 3.47, "In22–O203": 2.65, "Zn60–O64": 3.41}, "largest_move_of_a_host_atom_angstrom": {"within 5 Å": 1.21, "beyond": 0.24}, "included_correction_for_periodic_images_eV": 0.24, "near_atoms_angstrom": {"O203": [-0.18, -0.06, 0.34], "O64": [-1.49, 0.65, 0.41], "In37": [0.38, 1.96, 1.01], "In21": [0.07, -1.93, 1.45], "In22": [-1.62, 0.54, -1.8], "O100": [1.08, 2.16, -0.93], "Ga15": [1.56, 0.93, -2.16], "O265": [1.98, -2.0, 0.34], "O77": [0.08, 0.26, -2.99], "O67": [-0.27, -2.97, -0.54], "Ga20": [1.36, -2.43, -1.45], "O63": [2.45, -0.71, -1.94], "O261": [-0.37, 1.39, 2.89], "O231": [-2.71, -1.19, -1.51], "O110": [-1.61, -1.51, 2.57], "Zn52": [3.35, -0.67, -0.18], "In29": [-2.28, 0.5, 2.55], "O131": [-1.79, 2.71, -1.53], "O75": [-0.77, 3.77, 1.19], "O65": [-2.99, 1.05, -3.32], "In17": [-2.51, 3.93, -0.01], "O263": [-4.29, 0.12, 1.86], "Zn60": [-4.83, 1.29, 0.5], "O95": [-4.17, 3.06, 0.94], "O243": [-1.87, -5.08, 0.12], "O126": [-5.3, 1.19, -1.34], "O238": [-4.09, 4.42, -1.39]}}, "change of HSE06's formation energy in a cell of twice the area, eV": -0.1}, {"charge": "+1", "formation_energy_eV": {"HSE06": -0.48, "HISS": -0.9}, "in_HSE06": {"net_spin_moment_mu_B": 1, "atoms": [{"atom": "O203", "bonds_angstrom": {"In37": 2.14, "In21": 2.22, "In22": 2.228}, "bond_angles_degrees": [103.5, 120.5, 133.8], "iao_charge": -0.65, "iao_charge_in_the_clean_stack": -0.83}, {"atom": "O64", "bonds_angstrom": {"In29": 2.157, "Zn60": 2.241, "In22": 2.267}, "bond_angles_degrees": [88.3, 107.8, 142.3], "iao_charge": -0.73, "iao_charge_in_the_clean_stack": -0.96}], "largest_move_of_a_host_atom_angstrom": {"within 5 Å": 0.3, "beyond": 0.15}, "hirshfeld_spins": {"O64": 0.47, "O203": 0.47}, "hyperfine_couplings_MHz": [{"atom": "O64", "isotope": "O-17", "isotropic": -51.7, "principal_values": [-212.8, 28.2, 29.4]}, {"atom": "O203", "isotope": "O-17", "isotropic": -54.7, "principal_values": [-212.1, 23.6, 24.4]}, {"atom": "In22", "isotope": "In-115", "isotropic": -201.3, "principal_values": [-212.0, -196.6, -195.4]}, {"atom": "O95", "isotope": "O-17", "isotropic": -6.3, "principal_values": [-17.4, -0.7, -0.7]}], "localised_orbitals": [{"eV": 1.81, "spin": "down", "filling": 0.0, "share_on_the_near_atoms": 0.88, "largest_shares": {"O203": 0.41, "O64": 0.4}}], "included_correction_for_periodic_images_eV": 0.06, "near_atoms_angstrom": {"O203": [-0.27, 0.02, 0.14], "In37": [0.29, 1.92, 0.94], "In21": [0.03, -1.83, 1.33], "In22": [-1.56, 0.54, -1.59], "O64": [-2.23, 1.2, 0.47], "O100": [1.15, 2.21, -0.95], "O265": [1.96, -2.0, 0.32], "Ga15": [1.56, 0.95, -2.17], "O77": [0.07, 0.29, -3.0], "O67": [-0.27, -2.99, -0.58], "Ga20": [1.38, -2.43, -1.47], "O63": [2.45, -0.71, -1.95], "O261": [-0.42, 1.4, 2.86], "O231": [-2.69, -1.21, -1.45], "O110": [-1.64, -1.48, 2.47], "Zn52": [3.36, -0.67, -0.19], "In29": [-2.33, 0.54, 2.52], "Zn60": [-4.47, 1.28, 0.46]}}, "change of HSE06's formation energy in a cell of twice the area, eV": -0.02}, {"charge": "0", "formation_energy_eV": {"HSE06": 0.0, "HISS": 0.0, "r²SCAN": 0.0}, "in_HSE06": {"net_spin_moment_mu_B": 0, "atoms": [{"atom": "O203", "bonds_angstrom": {"In37": 2.102, "In21": 2.158, "In22": 2.188}, "bond_angles_degrees": [100.1, 118.8, 126.6], "iao_charge": -0.83, "iao_charge_in_the_clean_stack": -0.83}], "largest_move_of_a_host_atom_angstrom": {"within 5 Å": 0.0, "beyond": 0.01}, "included_correction_for_periodic_images_eV": 0.0, "near_atoms_angstrom": {"O203": [0.0, 0.0, 0.0], "In37": [0.33, 1.87, 0.89], "In21": [0.06, -1.77, 1.24], "In22": [-1.56, 0.53, -1.44], "Ga15": [1.51, 0.91, -2.09], "O100": [1.22, 2.3, -0.98], "O64": [-2.47, 1.32, 0.4], "O265": [2.02, -2.08, 0.3], "O77": [0.04, 0.33, -3.02], "O67": [-0.28, -3.03, -0.6], "O261": [-0.46, 1.38, 2.81], "Ga20": [1.39, -2.44, -1.48], "O63": [2.43, -0.73, -1.96], "O110": [-1.64, -1.43, 2.37], "O231": [-2.68, -1.24, -1.4], "In29": [-2.38, 0.58, 2.41], "Zn52": [3.36, -0.69, -0.2]}}, "change of HSE06's formation energy in a cell of twice the area, eV": 0.0}], "charges_tried_and_not_held": {"r²SCAN": {"+2": "a hole lay in the stack's own filled states, wholly or in part", "+1": "the charge or a change of bonds went elsewhere in the stack"}}, "agreement_of_the_functionals": {"formation_energies_of_one_sign": "2 of 2"}, "run_times": ["r²SCAN relaxation in our DFT code (270 atoms): 64 s on 16 vCPUs (AMD EPYC).", "search of the defect's forms with the learned potential PET-MAD, 2 runs (270 atoms): 197 to 266 s each on 16 vCPUs (AMD EPYC).", "r²SCAN single point with a search for lower states in our DFT code (270 atoms): 129 s on 16 vCPUs (AMD EPYC).", "r²SCAN rough single points on the proposed forms in our DFT code (270 atoms): 177 s on 16 vCPUs (Intel Xeon Platinum 8488C).", "r²SCAN relaxation in our DFT code, 6 runs (270 atoms): 13 to 42 s each on one H100.", "relaxations with a learned potential, and not DFT, 2 runs (270 atoms): 7 to 15 s each on one shared H100.", "r²SCAN single point with a search for lower states in our DFT code (270 atoms): 18 s on one H100.", "HSE06 relaxation in our DFT code, 2 runs (270 to 540 atoms): 25 to 32 s each on one H200.", "HSE06 single point with a search for lower states in our DFT code (270 atoms): 598 s on 32 vCPUs (AMD EPYC).", "HSE06 relaxation in our DFT code, 7 runs (270 to 540 atoms): 17 to 96 s each on one H100.", "HSE06 single point with a search for lower states in our DFT code, 4 runs (270 atoms): 37 to 44 s each on one H100.", "HISS single point with a search for lower states in our DFT code, 3 runs (270 atoms): 51 to 57 s each on one H100.", "HISS single point with a search for lower states in our DFT code (270 atoms): 909 s on 32 vCPUs (Intel Xeon).", "TASK single point with a search for lower states in our DFT code, 3 runs (270 atoms): 13 to 15 s each on one H100.", "TASK single point with a search for lower states in our DFT code (270 atoms): 136 s on 16 vCPUs (AMD EPYC)."]}